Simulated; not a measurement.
{"material": "A free film of monoclinic (P2₁/c) HfO2 with (101) faces, 8 layers of cations thick, at its crystal's own lattice, with 3 × (H2O taken up) on each face of the cell", "series": ["A free film of monoclinic (P2₁/c) HfO2 with (101) faces, 8 layers of cations thick, at its crystal's own lattice, with both faces ended alike. What changes is the ending.", "A free film of HfO2 with faces that come from the fluorite cube's {110}, 8 layers of cations thick, at its crystal's own lattice, with 3 × (H2O taken up) on each face of the cell. What changes is the phase and its face.", "A free film of monoclinic (P2₁/c) HfO2 with (101) faces, 8 layers of cations thick, at its crystal's own lattice, with n × (H2O taken up) on each face of the cell. What changes is the number n.", "A free film of a compound in the phase monoclinic (P2₁/c) with (101) faces, 8 layers of cations thick, at its crystal's own lattice, with 3 × (H2O taken up) on each face of the cell. What changes is the compound."], "method": "Plane-wave PAW DFT in VASP 6.6.1, with static nuclei and a 600 eV cutoff, on a neutral periodic film of Hf16O38H12 with 14 Å of vacuum and a dipole correction. It was cut from the crystal's r²SCAN+rVV10 structure (indexed on a cell of 5.087, 5.183 and 5.249 Å at 90.0°, 99.3° and 90.0°), with a face of 5.183 × 7.878 Å at 90.0°. Energies are on a 2×1 k-mesh that is shifted off Γ. Levels are on a 2×2 one with Γ, which can miss a band's edge, and so are HSE06's energies, as differences from r²SCAN+rVV10's. One-shot HSE06 is HSE06's energy and levels on r²SCAN+rVV10's orbitals, without self-consistency. There is no vibrational energy, substrate or electrode. The learned potential PET-MAD, with an electrostatic term of ours, relaxed 1387 arrangements of a face on 3 cuts of the crystal, with the inside held, and then 96 whole films. With its steps, r²SCAN+rVV10 relaxed 4 structures, and this is the lowest that keeps the phase. The others ended +0.03, +0.04 and +0.24 eV from it. No larger cell was searched, and no other phase unless the film fell into it. Every atom was free, with no symmetry. The other functionals' values are single points on that structure and on its crystal's. By our own marks, a film keeps its phase if at most a twentieth of its middle layers' bonds break, as few are new, and as vectors they lie within 0.42 Å of the crystal's on average. A bond that moves by over 1.2 Å counts as broken.", "known_errors": ["r²SCAN+rVV10's adsorption energies of water, with no vibrations, against 10 heats measured on oxides' powders: 39% off on average (our mark is 25%), and 10 are too large in size; the changes between them are 59% off (mark 50%), and 26 of 33 go the right way. This missed our marks.", "r²SCAN+rVV10's adsorption energies of water and ammonia, with no vibrations, against 6 from thermal desorption off single faces of TiO2 and MgO: 24% off on average (our mark is 25%), and 5 are too large in size; the changes between them are 40% off (mark 50%), and 6 of 6 go the right way. This met our marks.", "r²SCAN+rVV10's surface energies with water, against 7 measured on powders: 62% off on average (our mark is 25%), and 0 are too large in size; the changes between them are 92% off (mark 50%), and 13 of 17 go the right way. This missed our marks.", "The crystals' ionisation energies in HSE06, one-shot or self-consistent, against 9 from photoemission on oxides and GaN: 7% off on average (our mark is 10%), and 3 are too large in size; the changes between them are 71% off (mark 50%), and 24 of 27 go the right way. This missed our marks.", "A search with twice the effort, from another seed, found a lower form, by over 0.02 J/m², in 3 of 34 films with an ending or moved ions that keep their phase. The largest gain was 0.09 J/m², or 8% of their mean surface energy.", "The records give the forms so found, but a film with no such start may have missed as much.", "With hydrogen on the faces, the levels depend on which of several nearly tied arrangements is lowest. In 33 of our first 94 watered films with several forms, those within 0.1 eV of each other differed by over 0.5 eV in the vacuum's step, and by up to 1.9 eV, or 30% of an ionisation energy.", "In PBEsol, Quantum ESPRESSO's energies for each area differ from VASP's by 1.1% on average, in 82 of our bare films.", "On average over the 348 of our bare HfO2 films that had both, one-shot HSE06 differs from self-consistent HSE06 by 0.3% in the energy for each area, +0.05 eV (+0.6%) in the ionisation energy and +0.13 eV (+2.5%) in the gap.", "Another code, our DFT code, with its own PAW files, puts the polar, antipolar and tetragonal crystals' r²SCAN+rVV10 energies over the monoclinic's within 2.1 meV per cation of VASP's, and within 3.5%."], "thickness_at_the_crystal's_density_nm": 1.34, "r²SCAN+rVV10_phase": "Of the 84 bonds that its middle has as cut, it has broken 0, and it has made 0 new. As vectors they lie 0.12 Å from the crystal's. The coordination there is 6.7. So it keeps its phase.", "energies": {"about": "The film's energy over that of its crystal and the gases, for the area of its two faces, so it's their mean. The cell takes up 6 H2O, as free molecules at 0 K.", "surface_energy_J_per_m2": {"r²SCAN+rVV10": 0.076, "r²SCAN": -0.009, "PBEsol": -0.042, "LDA": -0.234, "one-shot HSE06": 0.043}, "the_compound's_usual_phase": "monoclinic (P2₁/c)", "the_film's_energy_over_that_phase's_crystal_and_the_gases_meV_per_cation": {"r²SCAN+rVV10": 24.1, "r²SCAN": -3.0, "PBEsol": -13.5, "LDA": -74.5, "one-shot HSE06": 13.8}, "coverage": "7.35 × (H2O taken up) per nm²", "energy_of_the_change_from_the_bare_film_eV": {"for": "each (H2O taken up)", "r²SCAN+rVV10": -1.739, "r²SCAN": -1.595, "PBEsol": -1.533, "LDA": -1.906, "one-shot HSE06": -1.413, "methods_agree_on_the_sign": "yes"}}, "r²SCAN+rVV10_stress": {"about": "The film's stress beyond its crystal's, as the mean of its two faces. It's positive where a face would shrink, and x is along the cell's first axis.", "surface_stress_N_per_m": {"xx": 0.81, "yy": -1.11, "xy": 0.02}}, "levels_eV": {"the_top's_vacuum_over_the_bottom's": {"r²SCAN+rVV10": 0.0, "r²SCAN": 0.0, "PBEsol": 0.0, "LDA": 0.0}, "about_the_edges": "Against the vacuum beside each face. The film's own edges are its last filled and first empty levels, wherever in the film they lie. The crystal's edges are those of the bulk, placed by the mean potential at the middle layers' cations, so they leave out surface states and confinement.", "the_film's_own_edges": {"r²SCAN+rVV10": {"top": {"ionisation_energy": 6.11, "electron_affinity": 1.24}, "bottom": {"ionisation_energy": 6.11, "electron_affinity": 1.24}, "gap": 4.87}, "one-shot HSE06": {"top": {"ionisation_energy": 6.84, "electron_affinity": 0.76}, "bottom": {"ionisation_energy": 6.85, "electron_affinity": 0.77}, "gap": 6.08}}, "the_crystal's_edges": {"r²SCAN+rVV10": {"top": {"ionisation_energy": 6.07, "electron_affinity": 1.52}, "bottom": {"ionisation_energy": 6.08, "electron_affinity": 1.52}, "gap": 4.55}, "one-shot HSE06": {"top": {"ionisation_energy": 6.81, "electron_affinity": 1.06}, "bottom": {"ionisation_energy": 6.81, "electron_affinity": 1.06}, "gap": 5.76}}, "change_in_the_crystal's_ionisation_energy_from_the_bare_film_as_the_faces'_mean": {"r²SCAN+rVV10": -0.23, "one-shot HSE06": -0.24, "methods_agree_on_the_sign": "yes"}, "a_triplet's_energy_over_this_state_in_r²SCAN+rVV10": "about 5.1. "}, "r²SCAN+rVV10_structure": {"about": "Coordinations are Hoppe's effective ones, with their weighted bond lengths. An anion's charge is Bader's, with its hydrogens'. A face's anions are those down to 1.2 Å under its outer layer of cations.", "space_group_within_0.05_A": "P2_1", "its_cut_leaves_two_like_faces": true, "the_crystal": {"coordination": 6.8, "bond_A": 2.125, "bader_charge_e": 2.65, "anions": ["4 O on 3 cations at 2.08 Å, -1.30 e", "4 O on 4 cations at 2.19 Å, -1.35 e"]}, "layers_of_cations_from_the_top": {"coordination": [6.3, 6.7, 6.7, 6.7, 6.7, 6.7, 6.7, 6.3], "bond_A": [2.095, 2.127, 2.123, 2.123, 2.123, 2.123, 2.128, 2.095], "bader_charge_e": [2.65, 2.66, 2.65, 2.66, 2.66, 2.65, 2.66, 2.65]}, "spacings_between_them_A": [1.587, 1.725, 1.664, 1.694, 1.664, 1.726, 1.586], "their_changes_from_the_crystal's_percent": [-5.1, 3.2, -0.5, 1.3, -0.5, 3.2, -5.2], "each_face's_anions_and_any_foreign_ones_inside": {"top": ["2 O on 3 cations at 2.08 Å, -1.30 e", "2 OH on 1 cation at 2.06 Å, -0.69 e", "2 OH on 2 cations at 2.14 Å, -0.69 e", "1 OH2 on 1 cation at 2.33 Å, +0.02 e"], "bottom": ["2 O on 3 cations at 2.08 Å, -1.30 e", "2 OH on 1 cation at 2.06 Å, -0.69 e", "2 OH on 2 cations at 2.14 Å, -0.69 e", "1 OH2 on 1 cation at 2.33 Å, +0.03 e"]}, "cell_A": [[5.183, 0.0, 0.0], [0.0, 7.878, 0.0], [0.0, 0.0, 31.2]], "fractional_positions": {"H": "0.5267 0.4692 0.7752; 0.4954 0.9391 0.7651; 0.6498 0.6395 0.7580; 0.1545 0.3102 0.7391; 0.7932 0.1324 0.7215; 0.2426 0.1022 0.7063; 0.7428 0.3155 0.2937; 0.2932 0.2854 0.2786; 0.6548 0.1075 0.2609; 0.1496 0.7782 0.2421; 0.9956 0.4787 0.2350; 0.0267 0.9484 0.2248", "O": "0.6561 0.5146 0.7561; 0.5801 0.8675 0.7446; 0.3268 0.2666 0.7349; 0.8084 0.2197 0.6999; 0.2514 0.5993 0.6934; 0.2003 0.0149 0.6838; 0.7433 0.6250 0.6769; 0.6960 0.9542 0.6433; 0.2583 0.3398 0.6430; 0.7480 0.3587 0.6286; 0.2969 0.7649 0.6236; 0.2443 0.0855 0.5892; 0.8129 0.6991 0.5891; 0.7599 0.1097 0.5731; 0.1761 0.4875 0.5725; 0.6761 0.4451 0.5360; 0.2585 0.8254 0.5343; 0.7454 0.8533 0.5186; 0.3332 0.2263 0.5184; 0.8333 0.1917 0.4817; 0.2455 0.5646 0.4814; 0.7585 0.5924 0.4657; 0.1762 0.9728 0.4641; 0.6763 0.9302 0.4275; 0.2599 0.3081 0.4269; 0.3128 0.7189 0.4109; 0.7442 0.3324 0.4108; 0.7970 0.6531 0.3764; 0.2481 0.0591 0.3715; 0.7583 0.0780 0.3570; 0.1959 0.4635 0.3567; 0.2434 0.7927 0.3231; 0.7003 0.4028 0.3162; 0.7513 0.8186 0.3067; 0.3084 0.1981 0.3002; 0.8270 0.1512 0.2652; 0.0802 0.5503 0.2555; 0.1560 0.9031 0.2439", "Hf": "0.5283 0.4091 0.6896; 0.4682 0.8133 0.6837; 0.9647 0.1354 0.6371; 0.0385 0.5730 0.6345; 0.5436 0.8816 0.5814; 0.4615 0.3132 0.5796; 0.9588 0.6214 0.5290; 0.0433 0.0551 0.5253; 0.5431 0.3627 0.4747; 0.4590 0.7965 0.4710; 0.9613 0.1047 0.4205; 0.0438 0.5362 0.4186; 0.5384 0.8449 0.3656; 0.4648 0.2825 0.3629; 0.9680 0.6046 0.3163; 0.0284 0.0086 0.3105"}}, "run_times": ["a search of the faces with the learned potential PET-MAD, 9 runs (48 to 66 atoms): 227 to 723 s each on 16 vCPUs (AMD EPYC, Intel Xeon).", "relaxations with the learned potential PET-MAD, 4 runs (48 to 66 atoms): 30 to 59 s each on 8 vCPUs (AMD EPYC, Intel Xeon).", "a film's PBEsol single point in Quantum ESPRESSO (48 atoms): 507 s on 16 vCPUs (AMD EPYC).", "a crystal's PBEsol single point in Quantum ESPRESSO (12 atoms): 43 s on 8 vCPUs (Intel Xeon)."]}